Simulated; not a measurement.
{"material": "amorphous Al₆₅Si₃₅ oxynitride with 43% N", "family": "silicate glasses and oxynitrides", "design": {"base": "Si", "second": "Al", "second_percent": 65, "third": null, "third_percent": 0, "fourth": null, "fourth_percent": 0, "nitrogen": 43}, "nominal_atomic_percent": {"Al": 27.33, "N": 24.92, "O": 33.04, "Si": 14.71}, "method": "One cell of this glass, which learned potentials quenched from the melt and DFT then relaxed. One cell's values scatter about the glass's. Springs kept the hot anions from pairing. So fast a quench leaves more disorder than a real glass has, and the composition may really crystallise or unmix. VASP then calculated the cells in r²SCAN+rVV10 at one k-point, without spin. A cell counts as relaxed if no force is over 0.15 eV/Å. A learned potential proposes how the ions follow a strain or a field, and directions in which it slides are pinned. That can leave one cell's modulus a fifth too high. The moduli are Voigt's averages, an upper bound. Neighbours are counted within 1.32 times the cation's usual distance to its three nearest anions, and their means are over the cations. The mean bond length averages each kind of bond's median. The formation energy is from the elements' crystals and molecules, whose runs had their own cutoff and k-meshes, with no correction. The electrons' responses are plain r²SCAN's. The spectrum is of independent electrons on a finer mesh, with the empty bands raised by HSE06's shift. Tauc's line is fitted where α is 30,000 to 200,000 per cm, and no gap is given where it ends well below the cells' lowest transitions. The index is at 633 nm, from ε∞ in a finite field, with that spectrum's dispersion.", "check_against_measurements": {"summary": "Against measurements on dense films and bulk glasses of oxides and oxynitrides, this method's mean error, and its root-mean-square error in a change, were: density 1% low and 5% (45 cases); Young's modulus 18% low and 21% (29 cases); index 1% high and 3% (34 cases); dielectric constant κ 3% low and 37% (76 cases); Tauc gap 13% low and 23% (31 cases, and 1 with no value). Over amorphous materials of all sorts, they were 1% high and 2% for 50 bond lengths, and 1% high and 13% for 53 coordination numbers. No formation energy or thermal conductivity was compared.", "properties": {"density": {"bar": "met", "least_change_taken_as_resolved": "12%"}, "Young's modulus": {"bar": "missed, with an error in a change of 21% (23% among films), against a bar of 11% and 64% for predicting no change", "least_change_taken_as_resolved": "26%"}, "refractive index": {"bar": "missed, with an error in a change of 4.1% among films, against a bar of 3.5% and 19% for predicting no change", "least_change_taken_as_resolved": "7%"}, "dielectric constant κ": {"bar": "missed, with an error in a change of 37% (45% among films), against a bar of 15% and 90% for predicting no change", "least_change_taken_as_resolved": "57%"}, "Tauc gap": {"bar": "missed, with an error in a change of 23%, against a bar of 9% and 39% for predicting no change", "least_change_taken_as_resolved": "26%"}, "mean bond length": {"bar": "missed, with an error in a change of 2.7% among films, against a bar of 2% and 22% for predicting no change", "least_change_taken_as_resolved": "4%"}, "mean coordination number": {"bar": "missed, with an error in a change of 13% (15% among films), against a bar of 10% and 69% for predicting no change", "least_change_taken_as_resolved": "17%"}}}, "atoms_in_the_cell": {"Al": 29, "N": 25, "O": 34, "Si": 14}, "density_g_per_cm3": 3.053, "youngs_modulus_gpa": 165.018, "mean_coordination": 4.256, "mean_bond_length_angstrom": 1.805, "formation_energy_ev_per_atom": -2.274, "static_dielectric_constant": 9.12, "refractive_index": 1.827, "tauc_gap_ev": 4.949, "bulk_modulus_gpa": 111.557, "shear_modulus_gpa": 65.825, "electronic_dielectric_constant": 3.265, "hse06_gap_between_levels_at_gamma_ev": 4.454, "failures": [], "structure_from_the_learned_potential": {"cubic_cell_side_angstrom": 10.42, "positions_angstrom": {"Al": [[5.749, 5.854, 8.989], [9.043, 3.179, 5.511], [0.382, 1.486, 3.263], [5.098, 7.963, 3.957], [3.531, 4.575, 0.268], [8.126, 1.34, 0.84], [1.72, 9.126, 9.965], [1.722, 4.453, 2.632], [6.376, 3.853, 1.0], [0.635, 6.755, 1.25], [2.5, 9.305, 7.426], [7.1, 9.745, 2.548], [4.73, 0.4, 3.939], [8.632, 0.239, 8.195], [1.769, 3.294, 8.493], [8.764, 0.148, 5.069], [5.214, 7.807, 7.082], [1.807, 1.563, 0.722], [6.106, 2.615, 5.755], [3.117, 5.842, 8.068], [9.959, 9.754, 1.433], [9.935, 8.054, 8.696], [10.282, 3.512, 0.904], [7.989, 3.231, 9.225], [10.401, 7.93, 4.049], [4.587, 4.982, 5.762], [4.558, 9.15, 1.127], [7.754, 7.558, 4.71], [1.449, 4.11, 5.722]], "N": [[6.266, 8.424, 5.555], [1.641, 2.599, 6.794], [8.491, 3.936, 3.931], [6.859, 5.245, 2.18], [5.11, 9.695, 7.414], [3.25, 7.66, 7.134], [6.997, 7.984, 3.057], [5.596, 3.883, 4.418], [10.082, 1.569, 5.041], [4.574, 3.728, 1.517], [2.326, 5.731, 1.322], [5.62, 9.463, 10.04], [1.633, 7.849, 4.766], [4.117, 1.88, 3.221], [8.441, 9.048, 8.968], [4.838, 7.354, 1.945], [3.439, 3.746, 9.035], [5.381, 10.336, 2.245], [1.186, 2.706, 2.096], [10.245, 5.171, 1.826], [4.107, 6.178, 9.84], [6.271, 4.036, 9.41], [3.846, 9.331, 4.353], [2.7, 5.297, 6.235], [2.88, 8.484, 0.734]], "O": [[0.951, 2.734, 9.983], [5.651, 0.926, 5.398], [9.183, 4.371, 8.803], [4.973, 3.326, 6.901], [1.854, 10.335, 6.033], [3.059, 4.298, 3.789], [1.025, 8.914, 8.305], [7.754, 0.112, 6.597], [1.236, 5.079, 8.443], [9.185, 8.843, 4.937], [10.175, 0.719, 7.545], [8.543, 3.149, 0.62], [3.552, 1.18, 0.662], [6.422, 2.019, 1.217], [4.246, 6.605, 4.803], [6.972, 5.966, 4.954], [9.6, 1.035, 2.039], [10.112, 4.387, 6.387], [0.304, 7.721, 10.262], [7.66, 2.834, 6.488], [5.036, 5.828, 7.311], [6.412, 7.404, 8.432], [0.01, 8.216, 2.289], [9.367, 6.514, 4.108], [0.677, 4.53, 4.139], [1.273, 10.355, 3.506], [7.642, 0.369, 3.809], [9.711, 6.723, 7.616], [3.078, 10.162, 8.9], [7.112, 7.229, 0.333], [0.882, 0.015, 0.425], [5.162, 1.546, 8.84], [8.143, 9.907, 1.099], [8.111, 1.46, 9.357]], "Si": [[6.511, 6.887, 1.841], [4.928, 3.115, 8.551], [6.995, 4.786, 3.843], [4.757, 10.373, 8.893], [6.976, 8.469, 9.613], [2.213, 9.475, 4.506], [3.517, 6.949, 0.885], [4.812, 1.521, 1.677], [6.217, 9.989, 6.23], [9.662, 5.05, 3.431], [2.797, 6.924, 5.628], [4.337, 3.516, 3.22], [0.753, 1.239, 6.401], [10.112, 5.212, 7.821]]}}, "structure_relaxed_by_dft": {"cubic_cell_side_angstrom": 10.403, "positions_angstrom": {"Al": [[5.766, 5.867, 8.988], [9.033, 3.173, 5.518], [0.377, 1.479, 3.244], [5.096, 7.951, 3.934], [3.531, 4.56, 0.275], [8.099, 1.341, 0.833], [1.718, 9.109, 9.942], [1.703, 4.442, 2.615], [6.409, 3.835, 1.001], [0.633, 6.732, 1.241], [2.505, 9.291, 7.415], [7.081, 9.742, 2.56], [4.704, 0.403, 3.942], [8.623, 0.24, 8.186], [1.765, 3.281, 8.476], [8.756, 0.143, 5.076], [5.202, 7.794, 7.06], [1.795, 1.552, 0.706], [6.1, 2.611, 5.756], [3.126, 5.822, 8.065], [9.92, 9.737, 1.414], [9.93, 8.038, 8.676], [10.254, 3.496, 0.892], [7.971, 3.234, 9.184], [10.375, 7.918, 4.031], [4.592, 4.98, 5.76], [4.546, 9.148, 1.13], [7.741, 7.547, 4.715], [1.464, 4.096, 5.699]], "N": [[6.257, 8.416, 5.544], [1.664, 2.586, 6.771], [8.469, 3.917, 3.934], [6.85, 5.239, 2.187], [5.094, 9.69, 7.404], [3.248, 7.648, 7.123], [6.992, 7.975, 3.053], [5.581, 3.88, 4.421], [10.067, 1.568, 5.032], [4.587, 3.686, 1.51], [2.328, 5.713, 1.318], [5.612, 9.451, 10.03], [1.627, 7.823, 4.746], [4.087, 1.883, 3.233], [8.445, 9.035, 8.976], [4.831, 7.349, 1.951], [3.432, 3.752, 9.016], [5.358, 10.326, 2.255], [1.184, 2.695, 2.082], [10.23, 5.148, 1.823], [4.118, 6.161, 9.834], [6.259, 4.036, 9.393], [3.835, 9.308, 4.352], [2.709, 5.283, 6.227], [2.877, 8.469, 0.731]], "O": [[0.93, 2.719, 9.952], [5.638, 0.932, 5.393], [9.173, 4.376, 8.794], [4.968, 3.326, 6.894], [1.843, 10.307, 6.019], [3.05, 4.319, 3.762], [1.022, 8.913, 8.281], [7.743, 0.114, 6.598], [1.244, 5.074, 8.429], [9.171, 8.824, 4.942], [10.16, 0.727, 7.533], [8.501, 3.167, 0.613], [3.538, 1.174, 0.656], [6.417, 2.005, 1.229], [4.252, 6.6, 4.794], [6.966, 5.956, 4.962], [9.57, 1.047, 2.015], [10.11, 4.375, 6.377], [0.33, 7.67, 10.219], [7.652, 2.838, 6.507], [5.039, 5.825, 7.308], [6.404, 7.42, 8.406], [10.393, 8.197, 2.266], [9.345, 6.499, 4.096], [0.672, 4.513, 4.131], [1.247, 10.32, 3.499], [7.638, 0.372, 3.819], [9.698, 6.72, 7.579], [3.068, 10.15, 8.892], [7.076, 7.188, 0.313], [0.866, 0.005, 0.416], [5.159, 1.553, 8.836], [8.106, 9.89, 1.103], [8.094, 1.462, 9.339]], "Si": [[6.503, 6.877, 1.844], [4.924, 3.122, 8.545], [6.98, 4.777, 3.848], [4.748, 10.363, 8.885], [6.97, 8.467, 9.601], [2.205, 9.449, 4.495], [3.512, 6.936, 0.888], [4.79, 1.543, 1.683], [6.205, 9.976, 6.221], [9.636, 5.031, 3.424], [2.797, 6.908, 5.618], [4.324, 3.513, 3.221], [0.76, 1.238, 6.387], [10.106, 5.209, 7.804]]}}, "run_times": ["melt and quench on the learned potential PET-MAD-S 1.6 (with VASP's single points, to correct its pressure), 6 runs (100 to 102 atoms): 5,407 to 6,507 s each on 4 vCPUs (AMD EPYC).", "r²SCAN+rVV10 relaxation in VASP, 6 runs (100 to 102 atoms): 181 to 399 s each on 16 vCPUs (AMD EPYC, Intel Xeon).", "r²SCAN response to a field in VASP, 4 runs (100 to 102 atoms): 457 to 1,003 s each on 16 vCPUs (AMD EPYC).", "r²SCAN+rVV10 force constants in VASP, 4 runs (100 to 102 atoms): 501 to 698 s each on 16 vCPUs (AMD EPYC).", "r²SCAN+rVV10 elastic constants in VASP, 6 runs (100 to 102 atoms): 478 to 1,002 s each on 16 vCPUs (AMD EPYC, Intel Xeon).", "HSE06 levels in VASP, 4 runs (100 to 102 atoms): 101 to 230 s each on 16 vCPUs (AMD EPYC, Intel Xeon).", "r²SCAN optical spectrum in VASP, 4 runs (100 to 102 atoms): 295 to 369 s each on 16 vCPUs (AMD EPYC, Intel Xeon)."]}